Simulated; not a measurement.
{"formula": "Zn2TaMoO6", "space_group": "P2_1/m", "property": "dielectric response", "method": {"name": "r²SCAN+U (U = 2.7 eV on Mo) finite displacements for the vibrations and the Born charges, by forces and Berry phases, and HSE06 perturbation theory for the electronic permittivity, at 0 K, in its magnetic order", "program": "dft", "known_error": "In our tests of this method on magnetic insulators in which HSE06 gave a value, most of them with a U, the electronic permittivity was typically 5% from the measured one (12 crystals, whose mean errors reached 10%), and the static one typically 7% (15, many measured at room temperature, whose mean errors reached 21%), but no tested crystal had a moment on a 4d or 5d metal."}, "notes": ["The indices and the reflectance, at normal incidence, hold well below the gap and above the vibrations, and the polarisability is by Clausius and Mossotti's relation. A single permittivity is a mean over directions, and the single index and the reflectance follow from the mean electronic permittivity. The principal indices are listed lowest first, and the birefringence is their spread.", "Tensors have x along a and y in the plane of a and b, and a Born tensor is that of the atom at its site's listed position, with a row for each direction of the field. An element's sites are numbered in the structure's order.", "The listed frequencies are harmonic, at Γ and transverse, with each degenerate set given once. Stability away from Γ wasn't calculated.", "The values leave out spin–orbit coupling.", "The remaining notes are on the crystal's structure and ground state.", "The gap in r²SCAN+U may be too narrow, but a U on Mo or W can also open a gap in a crystal that is really a metal.", "r²SCAN+U can choose the wrong magnetic order, or give one to a crystal that really has none."], "caution": "Some of these results are doubtful; see the notes after them.", "structure": {"cell": {"a": 5.316, "b": 7.727, "c": 5.324, "beta": 91.67}, "sites": [["Zn", "2e", 0.0327, 0.25, 0.5042], ["Zn", "2e", 0.5189, 0.25, 0.9796], ["Ta", "2a", 0, 0, 0], ["Mo", "2d", 0.5, 0, 0.5], ["O", "2e", 0.3969, 0.25, 0.623], ["O", "2e", 0.9207, 0.25, 0.8768], ["O", "4f", 0.1619, 0.5666, 0.6851], ["O", "4f", 0.3217, 0.0686, 0.1531]], "relaxed_in": "r²SCAN+U (U = 2.7 eV on Mo)", "starting_structure": "a calculated one from the Alexandria database"}, "values": {"static_permittivity": 76.4, "electronic_permittivity": 5.23, "ionic_permittivity": 71.2, "refractive_index": 2.29, "principal_refractive_indices": [2.208, 2.31, 2.34], "birefringence": 0.132, "reflectance_below_the_gap": 0.153, "electronic_polarisability_Å3_per_formula_unit": 15.3, "static_permittivity_tensor": [[24.6, 0, 0.2], [0, 182, 0], [0.2, 0, 22.7]], "electronic_permittivity_tensor": [[5.44, 0, -0.06], [0, 4.88, 0], [-0.06, 0, 5.37]], "born_charges_e": [{"site": "Zn1", "mean": 2.4, "tensor": [[2.16, 0, 0.16], [0, 2.42, 0], [0.35, 0, 2.61]]}, {"site": "Zn2", "mean": 2.44, "tensor": [[2.69, 0, -0.28], [0, 2.46, 0], [-0.04, 0, 2.16]]}, {"site": "Ta", "mean": 7.03, "tensor": [[7.38, -0.06, -0.37], [-0.3, 6.74, 0.13], [0.51, 0.89, 6.98]]}, {"site": "Mo", "mean": 3.63, "tensor": [[3.59, -0.55, 0.04], [-0.54, 3.46, 0.26], [-0.46, -0.18, 3.83]]}, {"site": "O1", "mean": -2.2, "tensor": [[-1.67, 0, -0.1], [0, -3.19, 0], [0, 0, -1.74]]}, {"site": "O2", "mean": -2.79, "tensor": [[-1.9, 0, 0.19], [0, -4.44, 0], [-0.07, 0, -2.01]]}, {"site": "O3", "mean": -2.6, "tensor": [[-2.65, -0.05, 1.33], [0.04, -1.89, 0.4], [1.03, 0.38, -3.26]]}, {"site": "O4", "mean": -2.65, "tensor": [[-3.48, -0.4, -1.15], [-0.53, -1.84, 0.06], [-1.17, 0.02, -2.65]]}], "infrared_active_frequencies_cm-1": [42, 66, 76, 106, 106, 128, 147, 153, 162, 192, 205, 216, 226, 249, 252, 255, 269, 282, 296, 334, 355, 376, 385, 431, 443, 486, 489, 500, 508, 522, 545, 547, 593], "permittivity_that_each_adds": [52.8, 1.03, 1.57, 2.19, 0.33, 0.07, 1.39, 0.57, 0.58, 0.24, 1.16, 0.17, 0.56, 0.11, 0.08, 0.04, 0.67, 0.87, 0.3, 1.32, 1.27, 0.23, 1.06, 0.32, 0.53, 0.01, 0.0, 0.02, 0.45, 0.39, 0.01, 0.34, 0.48], "other_optical_frequencies_cm-1": [119, 131, 143, 164, 166, 197, 273, 282, 300, 305, 353, 395, 417, 457, 478, 493, 493, 542, 576, 622, 641, 658, 775, 782], "highest_polar_longitudinal_frequency_cm-1": 746}, "ground_state": {"method": "r²SCAN+U", "program": "dft", "energy_above_hull_meV_per_atom": 84, "magnetic_order": "antiferromagnetic"}, "notes_on_the_results": {"notes": ["Those differ slightly, which adds to the error of any difference between the runs, and can by itself fail a check.", "Perturbation theory here doesn't take r²SCAN with spin, so the electronic permittivity is HSE06's, on the same structure. The field's k-mesh was a little too coarse. So HSE06's response is corrected by half of the change that PBEsol+U shows from that mesh to a converged one, since HSE06's electronic permittivity changed by about that share in our tests. Uncorrected, the mean electronic permittivity is 5.18.", "Of the 71.2 that the ions add to the mean permittivity, 52.8 comes from the vibration at 42 cm⁻¹ (kinetic energy 56% Ta, 26% O and 18% Mo). The polar vibrations' mean frequency, weighted by what each adds and taken over inverse squares, is 48 cm⁻¹.", "The lowest optical vibration's kinetic energy is 56% Ta, 26% O and 18% Mo, and the highest one's 100% O.", "The structure's symmetry forbids piezoelectricity.", "For comparison, the crystal was relaxed again and calculated wholly in PBEsol, with a U of 4.38 eV on Mo. Its volume there is 0.7% smaller. Its gap on the k-mesh is then 2.19 eV. That gives a mean electronic permittivity of 5.88 and a static one of 57.1, with the lowest vibration at 48 cm⁻¹. That relaxation, and any run in PBEsol with phonons or Berry phases, count in this record's times, but not in its values."]}, "run_times": {"this_property": ["r²SCAN+U finite-difference Γ-point phonons with their ground state (40 atoms, 36 k-points, spin-polarised): 56 min on 16 vCPUs (Intel Xeon).", "r²SCAN+U single point with Berry-phase polarisation, 35 runs (40 atoms, 72 k-points, spin-polarised): 61 s to 3.2 min each on 16 vCPUs, summing to 82 min.", "HSE06 single point (40 atoms, 12 k-points, spin-polarised): 3.6 min on 16 vCPUs (Intel Xeon).", "HSE06 DFPT permittivity and Born charges with their ground state (40 atoms, 12 k-points, spin-polarised): 61 min on 32 vCPUs (Intel Xeon).", "PBEsol+U single point (40 atoms, 24 k-points, spin-polarised): 36 s on 4 vCPUs (Intel Xeon).", "PBEsol+U single point, 2 runs (40 atoms, 105 k-points, spin-polarised): 32 to 48 s each on 16 vCPUs (Intel Xeon).", "PBEsol+U single point with band energies, 4 runs (40 atoms, 105 k-points, spin-polarised): from 73 s to 2.2 min (both of those: bands at 35 k-points) on 16 vCPUs (Intel Xeon), summing to 7.3 min.", "PBEsol+U DFPT permittivity and Born charges with their ground state (40 atoms, 12 k-points, spin-polarised): 5.7 min on 16 vCPUs (Intel Xeon).", "PBEsol+U DFPT permittivity and Born charges with their ground state (40 atoms, 36 k-points, further k-points of its own for the field's response, spin-polarised): 5.0 min on 16 vCPUs (Intel Xeon).", "PBEsol+U relaxation (40 atoms, 24 k-points, spin-polarised, 6 steps): 56 s on 16 vCPUs (Intel Xeon).", "PBEsol+U DFPT Γ-point phonons, permittivity and Born charges with their ground state (40 atoms, 36 k-points, further k-points of its own for the field's response, spin-polarised): 7.8 min on 16 vCPUs (Intel Xeon).", "PBEsol+U DFPT Γ-point phonons with their ground state (40 atoms, 140 k-points, spin-polarised): 62 min on 16 vCPUs (Intel Xeon).", "Together these used 94 vCPU-hours."]}}